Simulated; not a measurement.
{"title": "OH• breaking the Si–Si back bond of (*Si)(*SiH)₂Si(OH), on Si(110), with one H on each top Si atom", "sort": "a radical's attack on a back bond", "process": "chemical etching, by neutral molecules or atoms in a vacuum, with no ions, light or solvent", "equation": "(*Si)(*SiH)₂Si(OH) + OH(g) → (*SiH)₂Si(OH)₂ + *Si•", "notation": "A star marks an atom that is bound to the rest of the solid, a dot a dangling bond, and (g) one molecule or atom in the gas.", "surface": "Si(110), with one H on each top Si atom. On the reacting Si atom, OH took the place of H.", "molecules": ["OH, hydroxyl radical"], "series": [{"series": "A radical breaks one of a surface atom's bonds (the etchant: OH; the surface: Si(110), with one H on each top Si atom; the site: 1; the atom's end groups: (OH); the atom's bonds to the solid: 3; the atom that the radical attacks: the reacting one; the kind of bond: one to the solid)", "what_changes": "the bond", "here": "to *Si (a back bond)"}, {"series": "A radical breaks one of a surface atom's bonds (the etchant: OH; the atom's end groups: (OH); the atom's bonds to the solid: 3; the atom that the radical attacks: the reacting one; the kind of bond: one to the solid)", "what_changes": "the surface and its site, and where an atom has unlike bonds the one that breaks", "here": "Si(110), with one H on each top Si atom; site 1; (*Si)(*SiH)₂Si(OH); bond to *Si (a back bond)"}, {"series": "A radical breaks one of a surface atom's bonds (the etchant: OH; the surface: Si(110), with one H on each top Si atom; the site: 1; the atom's end groups at first: (OH); the atom that the radical attacks: the reacting one; the kind of bond: one to the solid; the earlier steps' gas: H₂O)", "what_changes": "the number of earlier steps on that atom, and where an atom has unlike bonds the one that breaks", "here": "0, (*Si)(*SiH)₂Si(OH), bond to *Si (a back bond)"}], "method": {"slab": "The slab was cut from the bulk crystal, with 5 atomic layers and an H-capped back. The lowest layer and its H are held. For this record DFT relaxed all but the 24 held atoms of the slab's 85 (Si₆₀H₂₄O), in a periodic cell of 11.53 by 10.87 Å at 90° (1.25 nm²) that is 25 Å high.", "dft": "Plane-wave PAW DFT, with a cutoff of 540 eV (around which the plane waves fade out), a 2×2 mesh of k-points shifted from Γ by 0.5 and 0.5 of a step, Gaussian smearing of 0.01 eV and a dipole correction. Each gas is one molecule in a box, at the same cutoff. Structures were converged on r²SCAN+rVV10's own forces, to 0.03 eV/Å unless a doubt says otherwise, by our optimiser, in which a learned potential only chooses the next point. Each energy is then a single point with a search for lower electronic states, magnetic ones included. The values in HSE06-D3(BJ), rev-vdW-DF2 and RPBE are such single points on r²SCAN+rVV10's structures, and not those methods' own minima or saddles. RPBE has no dispersion term, so can put a state that dispersion binds, as it does a large adsorbed molecule, far too high.", "search": "Paths were searched with the potential PET-MAD (PET-MAD-S 1.6, learned from r²SCAN without spin), with D3(BJ) added. From 1 choice of reacting atoms it relaxed 80 poses with the bonds half made, tried to climb from 11 of them to saddles, and drove the bonds from 10 other starts, and found 6 paths, repeats included. 2 of the lowest paths were then tried in DFT. A path, or another reaction altogether, may exist. Beside those counts, a second search from 31 new starts, with another learned potential, offered DFT no further path. Paths that begin after some other reaction were refused. That was so for 4 of the first search's tries, so another reaction may come first. Products with no other broken bond were also sought from every side of the bond. In a further try DFT led the etchant to the bond along 5 open lines, which PET-MAD had helped to choose. On a line, one of the etchant's atoms was held near points 0.2 Å apart while the rest relaxed roughly, and was then let go. Saddles were sought freely from the humps of any line that ended as asked. Of 5 starts, none gave the step's new bonds with no other change, and 5 took the etchant to another atom or bond.", "zero_point_terms": "They are harmonic, from the vibrations of 13 atoms at and around the reacting bonds, with all the others held.", "warnings": "The optimiser's points go through the program's interface for dynamics, which can warn of a trajectory's energy whenever the search jumps to an unrelated structure. A real change of electronic state at a given structure shows against its single point, and is then listed as a doubt."}, "known_errors": ["For five abstractions of H from silanes and germane by H or Br atoms in the gas, whose measured activation energies are 0.03 to 0.22 eV, r²SCAN+rVV10 and HSE06-D3(BJ) gave no barrier, and CCSD(T) on r²SCAN+rVV10's paths was 67% too low, so all missed our mark. The highest step of one atom's removal didn't predict the measured activation energies of eight whole etches of Si and SiO₂, and missed our mark. Three of those, all by halogens or their atoms, had a stage for which no path to a stable product was found, and the other five were off by 0.8 eV on average (about 80%).", "In a random 44 steps with a whole barrier, a harder search from another seed moved that by a mean 0.04 eV (3%), and lowered no highest saddle by over 0.05 eV, but in two it found only a barrier 0.3 or 0.5 eV (5 or 48%) higher. Of eight with a partial or stray path, it lowered one by 1.05 eV (75% of those barriers' mean). Of 11 with no barrier, it gave a saddle in one. ", "Energies are electronic ones, extrapolated to no smearing, with no zero-point, thermal or entropy terms and no spin–orbit coupling. They hold for this slab and coverage, and the slab's size wasn't varied for this case.", "So the lack of a path doesn't show that this step is hard."], "doubts": ["Semilocal DFT spreads an unpaired electron too widely, which usually lowers a radical's barriers, and can remove them.", "Some of these results are doubtful; see the notes after them."], "reacting_bonds": {"mechanism_searched": "The radical binds to the reacting Si atom, and the bond parts. An attack on the bond's other atom is another step.", "where_the_product's_search_began": "directly", "bonds_to_form": ["Si49–O86"], "bonds_to_break": ["Si49–Si46"]}, "outcome": "No path for this step was found, so the barrier is unknown. The search ended thus: “The etchant had already reacted where the path began.” The product is the lowest that a separate search with the potential found, relaxed by DFT.", "values": [{"quantity": "barrier", "definition": "No path was found.", "eV": null}, {"quantity": "reaction energy", "definition": "The energy of the surface after the step less that of the reactants apart. It's negative where the step releases energy.", "eV": {"r²SCAN+rVV10": -2.52, "HSE06-D3(BJ)": -2.41, "rev-vdW-DF2": -2.6, "RPBE": -2.18}, "agreement": "The slab's 3 methods with dispersion agree on the sign, and span 0.19 eV, or 8% of r²SCAN+rVV10's value. RPBE, without dispersion, has the same sign as r²SCAN+rVV10.", "zero_point_term_to_add_eV": {"r²SCAN+rVV10": 0.13}}], "states": {"about": "All of these are r²SCAN+rVV10's, unless a key names another method. An atom's number is its place in the cell, and a bonded neighbour is any atom within about 1.3 times the sum of the covalent radii, which at a saddle can be a mere contact. Energies count from the surface before the step, with any arriving gas far away. Stiff vibrations are the harmonic ones above 1300 cm⁻¹, of the atoms around the reacting bonds alone. Bader's charges are left out where their basins were doubtful, and on a slab with covalent bonds between like atoms, where their signs can mislead. Löwdin's are on another scale, and are too positive by the electrons that their orbitals miss, as their mean shows. Atoms' moments are Hirshfeld's. A slab's gap and edges are those of the whole thin slab at its k-points, surface states and underside included, so they aren't the material's own. Those points omit Γ, so they can overstate even the slab's gap, and serve only to compare states. Where a molecule has no bound empty level, its LUMO is a state of its box. The dipole is the whole cell's, and is positive where its positive end is on top.", "in_order": [{"state": "the surface before the step", "is": "a minimum", "lengths_Å": {"Si49–Si46": 2.36}, "stiff_vibrations_per_cm": [2146, 2150, 3780], "bonded_neighbours_Å": {"Si46": "Si28 2.35, Si37 2.36, Si39 2.36, Si49 2.36", "Si49": "O84 1.66, Si58 2.35, Si56 2.35, Si46 2.36"}, "loewdin_charges_e": {"Si46": -0.02, "Si49": 0.63, "mean of all atoms": 0.04}, "gap_eV": {"r²SCAN+rVV10": 2.06, "HSE06-D3(BJ)": 2.5}, "band_edges_from_the_vacuum_eV": {"r²SCAN+rVV10": {"highest_filled": -5.37, "lowest_empty": -3.3}, "HSE06-D3(BJ)": {"highest_filled": -5.61, "lowest_empty": -3.11}}, "dipole_e_Å": -0.05}, {"state": "the arriving gas", "is": "a molecule of HO", "stiff_vibrations_per_cm": [3717], "bonded_neighbours_Å": {"O86": "H87 0.97"}, "loewdin_charges_e": {"O86": -0.36, "mean of all atoms": 0.04}, "moments_muB": {"molecule": 1.0, "O86": 0.96}, "homo_lumo_gap_eV": {"r²SCAN+rVV10": 2.34, "HSE06-D3(BJ)": 4.1}}, {"state": "the surface after the step", "is": "a minimum", "energy_eV": -2.52, "lengths_Å": {"Si49–O86": 1.65, "Si49–Si46": 3.59}, "stiff_vibrations_per_cm": [2106, 2128, 3765, 3860], "bonded_neighbours_Å": {"Si46": "Si28 2.32, Si39 2.33, Si37 2.33", "Si49": "O84 1.65, O86 1.65, Si56 2.37, Si58 2.37", "O86": "H87 0.96, Si49 1.65"}, "loewdin_charges_e": {"Si46": 0.04, "Si49": 1.1, "O86": -0.75, "mean of all atoms": 0.04}, "moments_muB": {"cell": 1.0, "Si46": 0.51}, "gap_eV": {"r²SCAN+rVV10": 1.15, "HSE06-D3(BJ)": 1.5}, "band_edges_from_the_vacuum_eV": {"r²SCAN+rVV10": {"highest_filled": -4.94, "lowest_empty": -3.79}, "HSE06-D3(BJ)": {"highest_filled": -5.16, "lowest_empty": -3.66}}, "dipole_e_Å": 0.02}]}, "structures": {"about": "Positions in Å of the reacting groups and the atoms that hold them, with the vacuum along +z. The minima and saddles are r²SCAN+rVV10's. The slab is periodic in its plane, so two bonded atoms may be printed a cell apart.", "the surface before the step": "Si28 5.76 4.08 11.04; Si37 3.85 1.37 12.96; Si39 7.69 1.36 12.97; Si46 5.77 2.73 12.96; Si49 5.77 4.07 14.90; Si56 3.85 5.43 14.88; Si58 7.68 5.42 14.89; O84 5.84 3.13 16.27", "the surface after the step": "Si28 5.77 4.08 11.02; Si37 3.84 1.36 12.98; Si39 7.68 1.36 12.97; Si46 5.76 2.68 12.88; Si49 5.77 4.65 15.88; Si56 3.77 5.54 14.98; Si58 7.76 5.55 14.96; O84 5.66 3.00 15.84; O86 5.85 5.02 17.49; H87 6.21 5.87 17.73"}, "notes_on_the_results": {"doubts": ["One of the potential's lowest adsorbed complexes reacted as DFT relaxed it, by this step or another, so there may be a way with no barrier."]}, "run_times": ["relaxations with the learned potential PET-MAD and D3(BJ) (85 atoms): 78 s on 8 vCPUs (AMD EPYC).", "r²SCAN+rVV10 relaxation, with the learned potential PET-MAD choosing the steps, 9 runs (85 to 87 atoms): 46 to 1,580 s each on 16 vCPUs (AMD EPYC, Intel Xeon, Intel Xeon 6975P-C).", "r²SCAN+rVV10 single point, with a search for lower electronic states, 12 runs (85 to 87 atoms): 62 to 459 s each on 16 vCPUs (AMD EPYC, Intel Xeon, Intel Xeon 6975P-C).", "search for the step's paths with the learned potential PET-MAD and D3(BJ), 2 runs (87 atoms): 1,557 to 2,240 s each on 16 vCPUs (AMD EPYC, Intel Xeon).", "starts for a second search with the learned potential PET-MAD and D3(BJ), 2 runs (87 atoms): 186 to 194 s each on 8 vCPUs (AMD EPYC, Intel Xeon).", "searches for saddles and their ends with a learned potential, and not DFT, 2 runs (87 atoms): 106 to 215 s each on one shared H100.", "r²SCAN+rVV10 relaxation of a molecule in the DFT code, with the learned potential PET-MAD choosing the steps (2 atoms): 37 s on 8 vCPUs (AMD EPYC).", "r²SCAN+rVV10 single point of a molecule in the DFT code, with a search for lower electronic states (2 atoms): 32 s on 8 vCPUs (Intel Xeon).", "r²SCAN+rVV10 search for saddles and their ends in the DFT code, with the learned potential PET-MAD choosing the steps, 2 runs (87 atoms): 7,657 to 32,054 s each on 16 vCPUs (AMD EPYC, Intel Xeon).", "search for the lowest product with the learned potential PET-MAD and D3(BJ) (87 atoms): 252 s on 16 vCPUs (AMD EPYC).", "rev-vdW-DF2 single point of a molecule in the DFT code, with a search for lower electronic states (2 atoms): 16 s on 8 vCPUs (AMD EPYC).", "RPBE single point of a molecule in the DFT code, with a search for lower electronic states (2 atoms): 13 s on 8 vCPUs (Intel Xeon).", "HSE06-D3(BJ) single point of a molecule in the DFT code, with a search for lower electronic states (2 atoms): 14 s on 8 vCPUs (Intel Xeon).", "rev-vdW-DF2 single point, with a search for lower electronic states, 3 runs (85 to 87 atoms): 68 to 118 s each on 16 vCPUs (AMD EPYC, AMD EPYC 9755, Intel Xeon).", "RPBE single point, with a search for lower electronic states, 3 runs (85 to 87 atoms): 42 to 102 s each on 16 vCPUs (AMD EPYC, Intel Xeon).", "HSE06-D3(BJ) single point, with a search for lower electronic states, 3 runs (85 to 87 atoms): 15 to 24 s each on one H100.", "r²SCAN+rVV10 force constants by finite differences in the DFT code, 6 runs (85 to 87 atoms): 558 to 2,340 s each on 16 vCPUs (AMD EPYC, Intel Xeon, Intel Xeon 6975P-C).", "r²SCAN+rVV10 force constants by finite differences in the DFT code (2 atoms): 70 s on 8 vCPUs (AMD EPYC).", "rev-vdW-DF2 single points on 3 structures in the DFT code, with a search for lower electronic states (87 atoms): 525 s on 16 vCPUs (Intel Xeon 6975P-C).", "RPBE single points on 3 structures in the DFT code, with a search for lower electronic states (87 atoms): 241 s on 16 vCPUs (AMD EPYC).", "HSE06-D3(BJ) single points on 3 structures in the DFT code, with a search for lower electronic states (87 atoms): 49 s on one H100.", "single points of a molecule or a capped cluster in HSE06-D3(BJ), ωB97M-V, r²SCAN+rVV10, in a triple-zeta basis, in the DFT code, 5 runs (2 to 23 atoms): 5 to 49 s each on 8 vCPUs (AMD EPYC, AMD EPYC 9755).", "CCSD(T) of a molecule or a capped cluster in a triple-zeta basis, with MP2 in a quadruple-zeta one, in the DFT code, 4 runs (21 to 23 atoms): 90 to 1,145 s each on 16 vCPUs (AMD EPYC, Intel Xeon 6975P-C).", "CCSD(T) of a molecule or a capped cluster in a triple-zeta basis, with MP2 in a quadruple-zeta one, in the DFT code (2 atoms): 11 s on 8 vCPUs (Intel Xeon).", "search for open lines to the bond with the learned potential PET-MAD and D3(BJ) (87 atoms): 494 s on 16 vCPUs (Intel Xeon).", "r²SCAN+rVV10 search for a direct attack in the DFT code, with the learned potential PET-MAD choosing the steps, 5 runs (87 atoms): 838 to 1,582 s each on 16 vCPUs (AMD EPYC, Intel Xeon).", "search for an intact product with the learned potential PET-MAD and D3(BJ) (87 atoms): 252 s on 16 vCPUs (Intel Xeon)."]}